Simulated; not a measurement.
{"formula": "LaAgSb2", "space_group": "P4/nmm", "property": "Seebeck coefficient against doping and temperature", "of": {"carriers": "holes"}, "method": {"name": "Boltzmann equation at a constant relaxation time, on HSE06's bands with spin–orbit coupling, as our own script fitted them to its levels and r²SCAN's", "program": "The DFT code and BoltzTraP2 26.3.1", "known_error": "In our tests on five undoped semimetals at 300 K, it had the wrong sign in two, and missed the measured coefficients by 8 to 79 μV/K, while it gave another, Fe₂VAl, a false gap of about 1 eV. In later tests with the DFT code on ScAs and WSi₂, whose bands overlap by over 1 eV, it had the right signs, and missed their small coefficients by up to 7 μV/K. Our only test on a doped crystal whose bands overlap by over 0.1 eV in r²SCAN was Cu₃SbSe₄, which is really a semiconductor, and there it missed measured coefficients by up to 370 μV/K."}, "notes": ["Each mass is that of one parabolic band with as many holes and the same conductivity or Seebeck coefficient. Those are of the holes alone, and count the undoped crystal's own among them.", "While one sign of carrier conducts, the coefficient depends on how the relaxation time changes with energy, and not on its length. The second set of values has scattering in proportion to the density of states, which in doped crystals missed measurements by more, nearly always falling short, and sometimes had the wrong sign. Among undoped semimetals it had the measured sign in CoSi, NbP, NbAs, TaAs and ScAs, but on r²SCAN's bands not in Fe₂VAl.", "Doping only moves the Fermi level in the static crystal's bands, which is crude at 10²¹ per cm³. Phonon drag and polarons are left out, and whether the crystal can be so doped or so heated isn't calculated."], "caution": "Some of these results are doubtful; see the notes after them.", "structure": {"origin_choice": 2, "cell": {"a": 4.388, "c": 10.976}, "sites": [["La", "2c", 0.25, 0.25, 0.2612], ["Ag", "2a", 0.75, 0.25, 0], ["Sb", "2b", 0.75, 0.25, 0.5], ["Sb", "2c", 0.25, 0.25, 0.832]], "relaxed_in": "r²SCAN+rVV10", "starting_structure": "a calculated one from the Materials Project"}, "values": {"seebeck_coefficient_microvolt_per_K": null}, "ground_state": {"method": "r²SCAN+rVV10", "program": "dft", "energy_above_hull_meV_per_atom": 0, "magnetic_order": "none"}, "notes_on_the_results": {"notes": ["The interpolation misses further points by about 13 meV, which is more than our check allows. So the figures are only a guide, and aren't counted as this crystal's values.", "The bands are r²SCAN's, corrected by a fit to HSE06's own levels at 52 k-points. Near the edges the fit misses a point that is left out of it by about 8 meV, on average.", "The bands have an overlap of 1.00 eV, against an overlap of 0.92 eV in r²SCAN with spin–orbit coupling. A narrow gap or an overlap can change much with the method, and these results with it. HSE06 was made self-consistent on a thin k-mesh, which can widen a narrow gap by about 0.05 eV. HSE06 places f bands only roughly, so these results would be unreliable if the narrow f bands of La lay near a band edge, which this calculation doesn't tell.", "Within 0.3 eV of their top, the valence bands have maxima at Γ (one valley).", "BoltzTraP2 interpolated the bands from 642 k-points that symmetry leaves distinct, and misses further points in and around the overlap by about 13 meV.", "If the real crystal has a gap, even HSE06 may leave it too narrow or closed, since the structure was relaxed without one, which can move the bonds that set it.", "The undoped crystal's own electrons and holes change the coefficient by 10 μV/K or more up to 10²¹ per cm³ at 300 K, up to 10²¹ at 600 K and up to 10²¹ at 900 K, and the second set's often at heavier doping and lower temperature too. Those values, of which some even have their sign reversed, hang on the overlap, and on giving electrons and holes the same relaxation time.", "The undoped values hang on the overlap, and the coefficient above all on the assumption that electrons and holes have the same relaxation time.", "The values without an axis are for grains of all orientations side by side. It can conduct under 5% as well along c as it does at best, so the coefficient there is of little use, and a few carriers of the other sign can set it.", "The highest power factor is sought among the dopings of 10¹⁷ to 10²¹ per cm³ that give the coefficient the carriers' own sign, and leave the Fermi level within 0.5 eV of the overlap. At 300 K it is still rising at one of those limits. At 600 and 900 K there is no such doping. At 300 K its coefficient is under 100 μV/K in size, so the carriers' own conduction of heat would leave a poor thermoelectric."]}, "run_times": {"this_property": ["r²SCAN single point, 2 runs (8 atoms): 8 s (64 k-points) and 16 s (384 k-points) on 4 vCPUs (AMD EPYC).", "r²SCAN single point with band energies (8 atoms, 200 k-points, bands at 121 k-points): 12 s on 16 vCPUs (AMD EPYC).", "r²SCAN+SOC single point with band energies, 12 runs (8 atoms, 256 k-points): from 13 s (bands at 6 k-points) to 47 s (bands at 88 k-points) on 16 vCPUs (AMD EPYC), summing to 6.0 min.", "Gaussian-process model of a hybrid's correction to the bands, 4 runs: 2 s each on 4 vCPUs (AMD EPYC), summing to 8 s.", "HSE06+SOC single point with band energies, 3 runs (8 atoms, 16 k-points, light settings): from 8.2 min to 13 min (both of those: bands at 14 k-points) on 16 vCPUs (AMD EPYC), summing to 32 min.", "BoltzTraP2, band interpolation and Boltzmann transport (8 atoms, 10 bands, 642 irreducible k-points): 15 s on 4 vCPUs (AMD EPYC).", "BoltzTraP2, band interpolation and search for valleys (8 atoms, 10 bands, 642 irreducible k-points): 13 s on 4 vCPUs (AMD EPYC).", "Together these used 10 vCPU-hours."]}}